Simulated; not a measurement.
{"formula": "Sr2Ca2SbAsO", "space_group": "I4mm", "property": "second-order optical susceptibility", "method": {"name": "r²SCAN perturbation theory to third order, for the electrons at low frequency with the ions held, on the structure from r²SCAN+rVV10", "program": "The DFT code, with our own scripts for the figures over directions", "known_error": "In our tests on CdTe, ZnGeP₂, GaAs and ZnO, whose gaps in r²SCAN are under 1.5 eV, the largest entries were 1.2, 1.2, 1.35 and 3.2 times those measured with infrared light (ZnO's by Zu et al., arXiv:2304.14532), and a smaller entry was far rougher."}, "notes": ["The response has local fields but no excitons, and keeps r²SCAN's own gap, which is about 1.3 eV on its k-mesh, though a mesh can miss the band edges.", "d is half of χ⁽²⁾, in Voigt's notation with x, y and z along a, b and c. Symmetry, and Kleinman's at low frequency, gives the entries that aren't listed, and all change sign in the inverted crystal.", "A powder's d is Kurtz and Perry's root mean square over orientations, which ignores phase matching. The largest d is a size, without its sign.", "Miller's ratio is the powder's d over the cube of the mean linear susceptibility.", "The values leave out spin–orbit coupling.", "The remaining notes are on the crystal's structure and ground state.", "The gap in r²SCAN+rVV10 is typically 20 to 30% too narrow, by our tests.", "With spin–orbit coupling a gap in r²SCAN+rVV10 is usually too narrow, so it needn't be nearer the real one than the gap without."], "structure": {"cell": {"a": 4.679, "c": 16.557}, "sites": [["Sr", "2a", 0, 0, 0], ["Sr", "2a", 0, 0, 0.3387], ["Ca", "4b", 0, 0.5, 0.1601], ["Sb", "2a", 0, 0, 0.7981], ["As", "2a", 0, 0, 0.5336], ["O", "2a", 0, 0, 0.1564]], "relaxed_in": "r²SCAN+rVV10", "starting_structure": "a calculated one from the Open Quantum Materials Database"}, "values": {"powder_d_pm_per_V": 3.07, "largest_d_with_pump_and_harmonic_polarised_alike_pm_per_V": 3.44, "light_polarised_for_that_d": "at θ = 58° from z, at any φ", "d_pm_per_V": {"d31": -3.28, "d33": 2.09}, "refractive_indices_for_light_polarised": {"across c": 2.697, "along c": 2.59}, "miller_ratio_pm_per_V": 0.014}, "ground_state": {"method": "r²SCAN+rVV10", "program": "dft", "energy_above_hull_meV_per_atom": 8, "magnetic_order": "none"}, "run_times": {"this_property": ["r²SCAN DFPT Raman tensors and χ⁽²⁾ with their ground state (7 atoms, 5×5×5 k-mesh, 14×14×14 k-mesh for the density and further k-points of its own for the field's response): 6.0 min on 16 vCPUs (AMD EPYC)."]}}